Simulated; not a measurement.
{"subject": "a clean grain boundary", "material": "Nb (bcc)", "boundary": "Σ5 (310)[001] symmetric tilt boundary", "method": "Plane-wave PAW DFT in our DFT code, at 0 K, without vibrations or spin–orbit coupling. The cell is a periodic bicrystal of 28 atoms, with two equivalent boundaries about 15 Å apart. r²SCAN relaxed its atoms (to 0.01 eV/Å, from a shaken start in place of the program's test for saddles) and its third vector, with the other two held at r²SCAN's bulk lattice. The boundary's energy is the bicrystal's excess over the perfect crystal, on the same k-points in the plane. The work of separation is the energy to part one boundary into two faces in the same repeat, so it has no plastic work and no larger reconstruction. The faces are as the cut leaves them, and may keep part of the boundary. r²SCAN relaxed the faces on a coarser mesh, and their energy is on the bicrystal's. The values in PBEsol and RPBE are single points on r²SCAN's structures, scaled evenly to each method's own bulk volume. The bicrystal's mesh has 182 k-points, a Gaussian smearing of 0.15 eV is extrapolated to none, and the smooth cutoff's middle is 450 eV in r²SCAN, 450 eV in PBEsol and 450 eV in RPBE. The search for lower electronic states was on for these energies.", "search": "Potentials only proposed the structures. 3,073 trials, many with annealing, varied the grains' slide and the boundary's number of atoms, in repeats of up to 5 coincidence cells. Most ran on the learned potential NEP89, and the learned potential PET-MAD ranked the best. The first two searches, which were independent, ended on the same energy. r²SCAN relaxed 4 candidates, and this is the lowest that ended soundly, or the simplest within 0.003 J/m² plus 0.7% of it. The cut is the weakest that the potential found among 10 flat and wavy ones.", "lab_check": "This sort missed its lab check, of clean boundaries in metals. The median of three of our higher-energy boundaries stood for a polycrystal. The energies were measured hot, and ours are at 0 K. Works of separation are unchecked.", "our_tests": "These are of samples from all our crystals. Of 62 boundaries searched again, about three times as long and from other seeds, 4 fell by 3 to 5% in energy and no other by over 1%. In 30, grains 1.7 times as thick changed the energy by 1.3% on average (at most 6.5%), and the excess volume by 0.03 Å (10% of its mean). Relaxing 13 again, with no symmetry and the program's own tolerances and test for saddles, left 12 within 0.5%, while one grain of the other transformed. On six, VASP's r²SCAN was within 3% of our DFT code's in the work of separation, and in the energy within 4%, or 0.003 J/m² for a twin of 0.02.", "geometry": {"relation": "The upper grain is the lower one turned by 180° about the boundary's normal.", "disorientation_deg": 36.9, "lower_grain's_directions": {"x": "[001]", "y": "[1-30]"}, "r²SCAN_lattice_constants_A": [3.303, 3.303, 3.303], "in_series": ["symmetric tilt about [001], at 36.9° (the tilt angle, which is 0° on (100))", "the misorientation of the (310) twin, on other planes through [001], at 0.0° (the plane's inclination to (310))"]}, "boundary_energy_J_m2": {"r²SCAN": 1.189, "PBEsol": 1.245, "RPBE": 1.138}, "work_of_separation_J_m2": {"r²SCAN": 3.65, "PBEsol": 3.91, "RPBE": 3.1}, "agreement": "The methods agree on the sign of the boundary's energy, and span 9% of r²SCAN's value. The methods agree on the sign of the work of separation, and span 22% of r²SCAN's value.", "r²SCAN_form": {"about": "A bond joins atoms within 3.99 Å. An atom is disturbed if its nearest shells, of twelve or more atoms, lie, as a root mean square, over a tenth of the shortest bond from their places in either grain. A hole's radius is the distance from its middle to the nearest nucleus. Counts are for one boundary.", "excess_volume_A3_per_A2": 0.21, "repeat_in_coincidence_cells": 1, "repeat's_area_A2": 17.3, "the_boundary's_plane_is": "a glide plane", "disturbed_atoms_per_nm2": 23.2, "net_bonds_missing_per_nm2": 0.0, "bonds_cut_in_separation_per_nm2": 52.2, "shortest_distances_A": {"bicrystal": {"Nb–Nb": 2.61}, "bulk": {"Nb–Nb": 2.86}}, "roomiest_hole's_radius_A": {"bicrystal": 2.06, "bulk": 1.85}}, "r²SCAN_sites": {"about": "The 3 most disturbed of the boundary's unlike sites, and then the bulk's.", "columns": ["element", "height_over_the_boundary_A", "in_each_repeat", "bonds", "shortest_bond_A", "mean_bond_A", "voronoi_volume_A3", "bader_charge_e"], "rows": [["Nb", 0.52, 2, 15, 2.61, 3.2, 19.6, 0.01], ["Nb", 1.77, 2, 13, 2.61, 3.03, 18.0, -0.08], ["Nb", 2.69, 2, 14, 2.8, 3.08, 18.4, 0.0], ["Nb", "bulk", null, 14, 2.86, 3.05, 18.0, 0.0]]}, "r²SCAN_other_forms": [{"repeat_in_coincidence_cells": 5, "boundary_energy_J_m2": 1.187, "excess_volume_A3_per_A2": 0.18}], "r²SCAN_structure": {"about": "The relaxed bicrystal, in Cartesian Å. One boundary lies at z = 14.84, and the other at about 0.", "cell": [[3.303, 0.0, 0.0], [1.652, 5.223, 0.0], [0.0, 0.0, 29.671]], "atoms": ["Nb 1.81 0.82 0.52", "Nb 3.76 2.87 1.77", "Nb 2.07 4.96 2.69", "Nb 2.05 1.79 3.77", "Nb 3.72 3.91 4.80", "Nb 0.41 0.78 5.85", "Nb 2.06 2.88 6.90", "Nb 3.72 4.96 7.93", "Nb 3.72 1.83 8.98", "Nb 2.06 3.93 10.04", "Nb 2.08 0.82 11.07", "Nb 3.71 2.87 12.14", "Nb 2.02 4.96 13.07", "Nb 2.32 1.79 14.32", "Nb 3.14 4.40 15.35", "Nb 1.20 2.35 16.60", "Nb 2.89 0.26 17.53", "Nb 2.91 3.44 18.60", "Nb 1.23 1.31 19.64", "Nb 4.54 4.44 20.69", "Nb 2.89 2.35 21.74", "Nb 1.24 0.27 22.77", "Nb 1.24 3.39 23.82", "Nb 2.90 1.30 24.87", "Nb 2.88 4.40 25.90", "Nb 1.24 2.35 26.98", "Nb 2.93 0.26 27.90", "Nb 2.64 3.43 29.15"]}, "run_times": ["search for the boundary's low forms, on the learned potential NEP89 (in LAMMPS) and the learned potential PET-MAD, 2 runs: 419 to 421 s each on 16 vCPUs (AMD EPYC, Intel Xeon).", "r²SCAN relaxation of the bulk, in our DFT code (1 atoms): 16 s on 16 vCPUs (AMD EPYC).", "r²SCAN relaxation of one form of the boundary, with single points of it and of the perfect crystal, in our DFT code, 3 runs (24 to 28 atoms): 119 to 195 s each on 8 vCPUs (AMD EPYC).", "r²SCAN relaxation of one form of the boundary, with single points of it and of the perfect crystal, in our DFT code (122 atoms): 522 s on 16 vCPUs (AMD EPYC).", "search for the boundary's lowest vacancy and self-interstitial, on the search's potentials (140 atoms): 101 s on 16 vCPUs (AMD EPYC).", "r²SCAN relaxation of the boundary's supercell, in our DFT code, 2 runs (140 atoms): 75 to 179 s each on 16 vCPUs (AMD EPYC).", "search for the weakest cut, on the learned potential PET-MAD (28 atoms): 27 s on 16 vCPUs (AMD EPYC).", "r²SCAN relaxation and single point of the cleaved cell, in our DFT code (28 atoms): 246 s on 16 vCPUs (AMD EPYC).", "r²SCAN single points of the bicrystal and the perfect crystal, in our DFT code (28 atoms): 144 s on 16 vCPUs (AMD EPYC).", "PBEsol relaxation of the bulk, in our DFT code (1 atoms): 12 s on 16 vCPUs (AMD EPYC).", "PBEsol single points of the bicrystal and the perfect crystal, in our DFT code (28 atoms): 151 s on 8 vCPUs (AMD EPYC).", "PBEsol single point of the cleaved cell, in our DFT code (28 atoms): 167 s on 16 vCPUs (AMD EPYC).", "RPBE relaxation of the bulk, in our DFT code (1 atoms): 12 s on 16 vCPUs (AMD EPYC).", "RPBE single points of the bicrystal and the perfect crystal, in our DFT code (28 atoms): 241 s on 8 vCPUs (AMD EPYC).", "RPBE single point of the cleaved cell, in our DFT code (28 atoms): 207 s on 16 vCPUs (Intel Xeon).", "r²SCAN single points of the bicrystal and the perfect crystal, in our DFT code (122 atoms): 1,443 s on 32 vCPUs (AMD EPYC)."]}